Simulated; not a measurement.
{"formula": "NbRh3In2", "space_group": "P4/mmm", "property": "relaxed structure and formation energy", "method": {"name": "r²SCAN", "program": "dft", "known_error": "On alloys and other crystals with few anions or none in our tests, it missed measured formation enthalpies by 0.05 eV per atom and volumes by 1.5% on average. Its competing phases and elements may have used any of our builds. Put on one zero, their energies agreed within 0.13 meV per atom in nine of ten, but about one magnetic run in fifty ended in another state."}, "notes": ["A learned potential took the relaxation's first steps, and DFT finished it. No distortion of lower symmetry was looked for, except any that an order of spins or orbitals brings, so the crystal may be unstable against one.", "The hull is built from a list of measured and predicted phases of these elements, in the same method. Most of those were relaxed by a learned potential and then loosely by DFT, which in a few left the potential's cell as it was.", "In our tests the cohesive energies of 22 transition metals missed by 0.4 eV per atom on average, and a compound carries its elements' errors in proportion.", "The states at the Fermi level are averaged over about 0.1 eV.", "A label such as Rh1 counts that element's sites, in the structure's order.", "The formation energy is relative to bcc Nb, fcc Rh and tetragonal In.", "Our list of phases has no other structure of this formula, so none was compared."], "structure": {"cell": {"a": 3.008, "c": 10.745}, "sites": [["Nb", "1a", 0, 0, 0], ["Rh", "1d", 0.5, 0.5, 0.5], ["Rh", "2h", 0.5, 0.5, 0.1654], ["In", "2g", 0, 0, 0.3349]], "relaxed_in": "r²SCAN", "before_relaxation": {"source": "a calculated one from the Alexandria database", "space_group": "P4/mmm", "cell": {"a": 3.027, "c": 10.921}, "sites": [["Nb", "1a", 0, 0, 0], ["Rh", "1d", 0.5, 0.5, 0.5], ["Rh", "2h", 0.5, 0.5, 0.1636], ["In", "2g", 0, 0, 0.3343]]}}, "values": {"formation_energy_eV_per_atom": -0.488, "energy_above_hull_meV_per_atom": 43, "cohesive_energy_eV_per_atom": 5.08, "band_gap_eV": 0.0, "states_at_fermi_level_per_eV_per_atom": 0.51, "unenhanced_sommerfeld_coefficient_mJ_per_K2_per_mol_of_atoms": 1.2, "density_g_per_cm3": 10.78, "volume_Å3_per_atom": 16.21, "magnetic_order": "none", "dimensions_of_bonding": 3, "is_polar": false, "nearest_neighbours_Å": {"Nb–Rh": 2.77, "Rh–In": 2.77}, "neighbours": {"Nb": "8 Rh at 2.77 Å and 4 Nb at 3.01 Å [cuboctahedron]", "Rh1": "8 In at 2.77 Å and 4 Rh at 3.01 Å [cuboctahedron]", "Rh2": "4 Nb at 2.77 Å, 4 In at 2.80 Å and 4 Rh at 3.01 Å [cuboctahedron]", "In": "8 Rh (4 at 2.77 and 4 at 2.80 Å) and 4 In at 3.01 Å [cuboctahedron]"}, "shortest_distances_of_other_pairs_Å": {"Nb–In": 3.6}, "lowest_mixture_of_other_formulas": [{"formula": "NbRh4In3", "space_group": "I4/mmm", "share_of_atoms": 0.667, "formation_energy_eV_per_atom": -0.533, "structure_is_from": "Alexandria"}, {"formula": "Rh2NbIn", "space_group": "I4/mmm", "share_of_atoms": 0.333, "formation_energy_eV_per_atom": -0.525, "structure_is_from": "OQMD"}], "energy_above_that_mixture_meV_per_atom": 43}, "notes_on_the_results": {"notes": ["No lower state came from starting with parallel or opposed spins."]}, "run_times": {"relaxation_and_ground_state": ["The learned potential PET-MAD, first guess at the structure, which DFT may not use (6 atoms): 15 s on 4 vCPUs (AMD EPYC).", "r²SCAN single point, 12 runs: from 8 s (6 atoms, 384 k-points, light settings) to 34 s (12 atoms, 200 k-points, spin-polarised, light settings) on 4 vCPUs (AMD EPYC), summing to 3.1 min.", "r²SCAN relaxation (6 atoms, 392 k-points, 7 steps): 17 s on 4 vCPUs (AMD EPYC).", "r²SCAN single point with band energies (6 atoms, 486 k-points, bands at 207 k-points): 22 s on 4 vCPUs (AMD EPYC).", "Together these used 16 vCPU-minutes."]}}